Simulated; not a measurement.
{"formula": "CuTe", "space_group": "Pmmn", "property": "vacancy", "of": {"defect": "Te vacancy", "charge": 0}, "method": {"name": "r²SCAN+rVV10 supercell, relaxed in a fixed cell", "program": "dft", "known_error": "In 25 pure metals the vacancy's energy was 0.3 eV from the measured one on average and up to 1.1 eV off; no alloy or metallic compound was checked, and of magnetic compounds only two oxides, whose O vacancies were 0.3 and 0.9 eV too high."}, "notes": ["It is in a supercell of 48 atoms that repeats every 10.6 Å.", "In the compound the chemical potential of Te is at most its element's, and wherever it is lower, the vacancy costs less by as much.", "The values leave out spin–orbit coupling."], "caution": "Some of these results are doubtful; see the notes after them.", "values": {"formation_energy_with_its_atom_put_in_its_element_eV": 1.33, "the_same_with_no_atom_moved_eV": 1.85, "element_as": "trigonal Te (space group P3_121)", "change_of_net_moment_muB": 0.0}, "structure": {"origin_choice": 2, "cell": {"a": 3.239, "b": 3.97, "c": 7.064}, "sites": [["Cu", "2a", 0.25, 0.25, 0.0349], ["Te", "2b", 0.25, 0.75, 0.2694]], "relaxed_in": "r²SCAN+rVV10", "starting_structure": "a measured one from the Crystallography Open Database"}, "ground_state": {"method": "r²SCAN+rVV10", "program": "dft", "energy_above_hull_meV_per_atom": 0, "magnetic_order": "none"}, "notes_on_the_results": {"notes": ["The energy with no atom moved is rough, since it adds the gain by relaxing as found on the relaxation's coarser k-points.", "Relaxing moves the nearest atoms: 4 Cu by between 0.12 Å inwards and 0.78 Å outwards. The distances that shorten by 0.4 Å or more, to under 3.6 Å, are 2 Cu–Te from 4.14 to 2.68 Å, 2 Cu–Cu from 3.24 to 2.71 Å, 1 Cu–Cu from 3.24 to 2.82 Å, 2 Cu–Te from 4.14 to 3.53 Å and 1 Cu–Cu from 3.97 to 3.49 Å. One further Te atom moves by 1.4 Å.", "The final run's finer k-points lowered the vacancy's energy by 0.11 eV, which is included. A learned potential (PET-OMat) gave DFT its first guess. It also pushed the atoms around this vacancy to look for other minima, and the lowest that it reached in that way led DFT to the form that counts. Such a search can miss a still lower one. Also relaxed: the same site from its first guess, 0.12 eV higher (its largest move is Te's 0.52 Å)."]}, "run_times": {"this_property": ["The learned potential PET-OMat, relaxations of a supercell with a vacancy (47 atoms, 1 defect position): 31 s on 16 vCPUs (AMD EPYC).", "r²SCAN+rVV10 relaxation in a fixed cell, 4 runs (16 k-points): from 43 s (47 atoms, 6 steps) to 87 s (47 atoms, 7 steps) on 16 vCPUs (AMD EPYC), summing to 3.9 min.", "r²SCAN+rVV10 single point, 9 runs (47 atoms): from 24 s (16 k-points) to 2.6 min (128 k-points) on 16 vCPUs (AMD EPYC), summing to 11 min.", "r²SCAN+rVV10 single point, 2 runs (4 atoms): 6 s (192 k-points) and 15 s (1,536 k-points) on 4 vCPUs (AMD EPYC).", "Together these used 4.1 vCPU-hours.", "Its runs, timed or not, include those on the perfect crystal, but not any shared ones behind its element's energy."]}}